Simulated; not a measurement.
{"what": "the Si 2p and O 1s XPS lines at a defect", "defect": "a dangling bond on Si, backed by two Si and one O", "place": "0.6 Å into the Si from interface 1, the upper (001) face of Si under SiO₂", "stack": "Hf₀.₅Zr₀.₅O₂/SiO₂ on Si(001)", "series": ["XPS lines: the dangling bond left at site 102 in a stack of HfO₂/SiO₂ on Si(001), and in stacks of the same bonding, by the high-κ layer's share of Zr", "XPS lines: the dangling bonds of one stack, in a stack of Hf₀.₅Zr₀.₅O₂/SiO₂ on Si(001)"], "model": "The clean cell has 289 atoms and is 10.9 × 10.9 Å in the plane. It repeats 16 Å of Si, 6 Å of amorphous SiO₂, 10 Å of amorphous Hf₀.₅Zr₀.₅O₂ and 6 Å of amorphous SiO₂, with no vacuum. The cell is a periodic stack of 16 Å of Si(001), at its own r²SCAN lattice in the plane, and 10 Å of amorphous Hf₀.₅Zr₀.₅O₂, of about 7.5 g/cm³, with 6 Å of amorphous SiO₂ between them on each side. The channel's two faces have 24 Si–O and 4 Si–H bonds, and 2 Si–Si between their own atoms. The film has just enough oxygen to close every shell. The learned potentials NEP89 and PET-MAD melted the film and cooled it over about 160 ps, with restraints that kept the faces' chosen bonds, the layers and a small dipole, and kept it from crystallising. It was chosen from several such quenches for a clean gap and a weak field in the channel, in r²SCAN, as HfO₂/SiO₂ on Si(001), whose elements were then changed. r²SCAN made and undid 12 defects in it, to let it settle, and relaxed its atoms and its period. A real interface has many local structures, and this is only one model.", "method": "XPS binding energies by ΔSCF in VASP 6.6.1, with plane waves to 420 eV and PAW potentials, in the screened hybrid HSE06, the meta-GGA r²SCAN and the GGA PBEsol, each self-consistent. A binding energy is the total energy with one core electron taken from one atom, less the ground state's, with the atoms held. The valence electrons relax about the hole. The hole is spherical and has no spin, and the other core electrons are frozen, so there are no multiplets, spin–orbit splittings, satellites or widths. The structures were relaxed beforehand in our DFT code's HSE06. The runs have the one k-point (¼, ¼, ¼). The electron leaves the cell, and the hole's periodic images are removed by this study's own solution of Komsa and Pasquarello's model, with the layers' calculated optical permittivities. That leaves a lone hole at its nearest interface, with the thick layer on each side going on for ever, and with any layer of under 8.5 Å between them as it is. No layer has free carriers. The defect has the lowest form that a search found near its site, from starts that were built by rule or proposed by learned potentials. It's named as it was built, and its bonds show what it became. Only a few of the added and near atoms have a hole. Most near ones were picked for a bond to an added atom or for the largest change of their potential in our DFT code, so they aren't typical. Each charge has the spin that a search for lower electronic states found in our DFT code, and keeps it with the hole. Of the charges that stayed at the defect, those given are up to three that HSE06 has lowest as the Fermi level crosses the gap of Si, with the one at its top, and the neutral one of a bare O vacancy. None under −4 was tried, and those over +4 only for some impurities and added protons. The defect's own images are removed by that model too, with static permittivities, and its cell is lined up with the clean stack at the far atoms. The PAW files are H, Hf_sv_GW, O, Si_GW and Zr_sv. VASP's warning from BRMIX comes once, as a charged cell's run starts from neutral atoms' densities, and is harmless there. Where mixing didn't settle, a run went on by direct minimisation, and any error from FEXCP is that first try's.", "known_errors": "Against measurements, this study's HSE06 values (r²SCAN's at metals) were off on average by 0.32 eV (28.4%) in 55 shifts of atoms at interfaces or defects (with the right sign in 50 of the 51 of 0.3 eV or more), 0.33 eV (12.1%) in 16 shifts between layers (with the right sign in 16 of the 16 of 0.3 eV or more) and 0.42 eV (42% of a typical shift of 1 eV) in 38 lines counted from another element's or from a metal's Fermi level. Our marks are 25% with nine right signs in ten for each of the first two groups, and 0.5 eV for the third. By those, the first misses. Without GeO₂'s values, whose miss led us to change Ge's PAW file, the first group was 0.29 eV (26.6%) off, and the first misses. 49 more measured values have no calculated one. A measured peak's assignment to a bonding is itself often inferred, and some were measured on another shell, as Ga's and Ge's 3d. Of the shifts in the first two groups, Si's 36 were 0.20 eV (10.8%) off; O's 12 were 0.50 eV (32.1%) off. As a test of the frozen core, HSE06's shifts between gas molecules were set against all-electron ΔSCF in PySCF: Si 2p was, on average over 5 shifts, 0.26 eV (12%) too large; O 1s was, on average over 15 shifts, 0.02 eV (1%) off. In r²SCAN, a cell of twice the area moved six shifts in three clean stacks by up to 0.04 eV (4% of a shift of 1 eV), and a 4 × 4 mesh of k-points by up to 0.01. A shift between two layers includes this model's interface dipole. Its error can only be judged from the band offsets, which have the functional's own error too. In our DFT code's HSE06 its barrier for holes from Si into amorphous SiO₂, as a mean over its interfaces, is 0.60 eV (13%) under the median of 4 laboratories' measurements. Over this study's defects the size checks average 0.02, 0.03 and 0.07 eV at charges 0, ±1 and ±2 (about 9, 3 and 6% of the initial-state changes), though far-reaching forms have none. At ±3 and ±4, where few have one, the correction for the defect's images averages 0.4 eV (25%). No higher charge has one, so those are the least sure. ", "notes": ["An unpaired electron splits the lines of the atoms that it lies on, and the values are of the mean.", "A hole and its periodic images can pull an empty level under the filled ones, and the lowest state then has electrons in that level, which sudden photoemission need not put there. Where that happened or was likely, or the run didn't settle, the value is instead that of the state which direct minimisation reaches from the ground state's orbitals, with no empty bands, of which VASP warns. That is so in HSE06, r²SCAN and PBEsol for O270 in the clean stack, and in r²SCAN and PBEsol for O196 in the clean stack and O142 in the clean stack.", "No value is given where it wasn't run, as r²SCAN's hole had drawn electrons into an empty level. That is so in HSE06 for Si91 in charge +1 and Si91 in charge 0.", "No value is given where the hole pulls an empty level under the filled ones, and draws electrons into it, which sudden photoemission need not do. That is so in r²SCAN and PBEsol for Si91 in charge +1 and Si91 in charge 0, and in HSE06, r²SCAN and PBEsol for O97 in charge +1."], "conventions": "A shift is positive where the binding energy is higher, and counts from a layer's mean line in the clean stack: Si 2p from that of the Si and O 1s from that of the amorphous SiO₂ between interfaces 1 and 2. A mean line is that of the layer's regular inner atoms, with their mean initial state and the mean screening of up to three of them. A shift's initial-state part is that of the core's Kohn–Sham level in the ground state, and its final-state part is the rest, which comes from how the hole is screened. Each binding energy is calculated as a difference from the same line in a gas, and put on an absolute scale by the measured Si 2p at 107.3 eV in SiH₄ (as given in Ozaki, arXiv:1607.05544, 2016) and O 1s at 539.9 eV in H₂O (as given in Huang, J. Chem. Theory Comput., 20, 7990, 2024). A shift uses no measured value. The valence edge of Si is its bulk's, at the layer's middle in the clean stack, in each functional's own bands, and a crystal's includes spin–orbit coupling. Its distance from this cell's last filled level is our DFT code's, with r²SCAN's for PBEsol. A measurement from the Fermi level is higher by that level's height over the edge. An IAO charge is an atom's charge in our DFT code's intrinsic atomic orbitals, in HSE06, without the hole. Atoms keep their numbers in the clean stack. A depth counts from the plane that divides two layers, which an interface's own atoms can lie on either side of. Interface 1 is the upper (001) face of Si under SiO₂. Interface 2 is the first interface of SiO₂ with Hf₀.₅Zr₀.₅O₂. Interface 3 is the second interface of SiO₂ with Hf₀.₅Zr₀.₅O₂. Interface 4 is the lower (001) face of Si under SiO₂. Added atoms follow the last. A change is an atom's binding energy with the defect, less its own in the clean stack. Places in Å count from the defect's centre, with z across the layers. A size check is what a cell of twice the area, relaxed again, would add to a line's initial-state part, going by the potential at that atom in our DFT code's HSE06. The values don't include it.", "mean_lines_of_the_clean_stack": [{"line": "Si 2p", "layer": "Si", "inner_atoms": 64, "of_which_a_hole_counts_in_the_mean": 1, "shift_eV": "the zero", "Si 2p binding energy from the valence edge of Si, eV": {"HSE06": 99.13, "r²SCAN": 99.28, "PBEsol": 99.59}, "standard_deviation_of_their_initial_state_shifts_in_PBEsol_eV": 0.07, "slope_of_the_layer's_initial_state_shifts_along_z_in_PBEsol_eV_per_nm": 0.03, "part of the line that is screening by the other layers, in the continuum model, eV": 0.02}, {"line": "Si 2p", "layer": "amorphous SiO₂ between interfaces 1 and 2", "inner_atoms": 9, "of_which_a_hole_counts_in_the_mean": 3, "shift_eV": {"HSE06": 3.72, "r²SCAN": 3.81, "PBEsol": 3.43}, "Si 2p binding energy from the valence edge of Si, eV": {"HSE06": 102.85, "r²SCAN": 103.09, "PBEsol": 103.02}, "standard_deviation_of_their_initial_state_shifts_in_PBEsol_eV": 0.22, "slope_of_the_layer's_initial_state_shifts_along_z_in_PBEsol_eV_per_nm": -0.39, "part of the line that is screening by the other layers, in the continuum model, eV": -0.54}, {"line": "O 1s", "layer": "amorphous SiO₂ between interfaces 1 and 2", "inner_atoms": 14, "of_which_a_hole_counts_in_the_mean": 3, "shift_eV": "the zero", "O 1s binding energy from the valence edge of Si, eV": {"HSE06": 531.98, "r²SCAN": 532.29, "PBEsol": 532.45}, "standard_deviation_of_their_initial_state_shifts_in_PBEsol_eV": 0.16, "slope_of_the_layer's_initial_state_shifts_along_z_in_PBEsol_eV_per_nm": -0.39, "part of the line that is screening by the other layers, in the continuum model, eV": -0.53}, {"line": "O 1s", "layer": "amorphous Hf₀.₅Zr₀.₅O₂", "inner_atoms": 27, "of_which_a_hole_counts_in_the_mean": 3, "shift_eV": {"HSE06": -1.46, "r²SCAN": -1.52, "PBEsol": -1.44}, "O 1s binding energy from the valence edge of Si, eV": {"HSE06": 530.52, "r²SCAN": 530.77, "PBEsol": 531.01}, "standard_deviation_of_their_initial_state_shifts_in_PBEsol_eV": 0.22, "slope_of_the_layer's_initial_state_shifts_along_z_in_PBEsol_eV_per_nm": 0.14, "part of the line that is screening by the other layers, in the continuum model, eV": 0.01}, {"line": "Si 2p", "layer": "amorphous SiO₂ between interfaces 3 and 4", "inner_atoms": 8, "of_which_a_hole_counts_in_the_mean": 3, "shift_eV": {"HSE06": 3.92, "r²SCAN": 4.01, "PBEsol": 3.6}, "Si 2p binding energy from the valence edge of Si, eV": {"HSE06": 103.05, "r²SCAN": 103.29, "PBEsol": 103.19}, "standard_deviation_of_their_initial_state_shifts_in_PBEsol_eV": 0.53, "slope_of_the_layer's_initial_state_shifts_along_z_in_PBEsol_eV_per_nm": -0.11, "part of the line that is screening by the other layers, in the continuum model, eV": -0.56}, {"line": "O 1s", "layer": "amorphous SiO₂ between interfaces 3 and 4", "inner_atoms": 16, "of_which_a_hole_counts_in_the_mean": 3, "shift_eV": {"HSE06": 0.0, "r²SCAN": -0.01, "PBEsol": -0.03}, "O 1s binding energy from the valence edge of Si, eV": {"HSE06": 531.97, "r²SCAN": 532.28, "PBEsol": 532.43}, "standard_deviation_of_their_initial_state_shifts_in_PBEsol_eV": 0.32, "slope_of_the_layer's_initial_state_shifts_along_z_in_PBEsol_eV_per_nm": -0.11, "part of the line that is screening by the other layers, in the continuum model, eV": -0.56}], "the_same_atoms_in_the_clean_stack": [{"atom": "Si91", "place": "0.6 Å into the Si from interface 1", "bonds_angstrom": {"H102": 1.478, "O97": 1.66, "Si81": 2.312, "Si88": 2.326}, "iao_charge": 0.67, "Si 2p shift, eV": {"HSE06": 0.94, "r²SCAN": 1.0, "PBEsol": 0.85}, "parts_of_PBEsol's_shift_eV": {"initial_state": 0.24, "final_state": 0.61}}, {"atom": "O97", "place": "at interface 1", "bonds_angstrom": {"Si94": 1.648, "Si91": 1.66}, "bond_angles_degrees": [142], "iao_charge": -0.89, "O 1s shift, eV": {"HSE06": -1.04, "r²SCAN": -1.01, "PBEsol": -1.01}, "parts_of_PBEsol's_shift_eV": {"initial_state": 0.07, "final_state": -1.08}}], "with_the_defect": [{"charge": "+1", "net_spin_moment_mu_B": 0, "Fermi levels at which our DFT code's HSE06 has it lowest of the charges that stayed at the defect, in eV over the valence edge of Si where that layer comes nearest, in a gap of 1.13 eV": [0.0, 0.41], "place": "1.0 Å into the Si from interface 1", "atoms_with_a_hole": [{"atom": "Si91", "which": "0.0 Å from the defect's centre", "place": "1.0 Å into the Si from interface 1", "bonds_angstrom": {"O97": 1.606, "Si81": 2.286, "Si88": 2.288}, "bond_angles_degrees": [114, 115, 123], "iao_charge": 0.85, "size_check_eV": -0.03}, {"atom": "O97", "which": "1.6 Å from the defect's centre", "place": "0.2 Å into the Si from interface 1", "bonds_angstrom": {"Si91": 1.606, "Si94": 1.68}, "bond_angles_degrees": [138], "iao_charge": -0.86, "size_check_eV": -0.01}], "near_atoms_angstrom": {"Si91": [0.0, 0.0, 0.0], "O97": [-0.97, -1.01, 0.79], "Si81": [1.78, -1.01, -1.02], "Si88": [-1.02, 1.87, -0.82], "Si94": [-2.11, -2.18, 0.41], "Si80": [-2.39, 0.39, -2.16], "O129": [-0.6, 0.91, 3.12], "Si73": [0.32, -2.39, -2.29], "O272": [1.25, -1.02, 3.26], "Si90": [2.82, -2.56, 0.35], "Si70": [-1.03, -0.96, -3.55], "Si76": [3.15, 0.51, -2.15], "Si75": [0.42, 3.15, -2.19], "Si96": [-2.51, 2.84, 0.76], "Si217": [-0.2, -0.51, 3.85], "Si85": [-3.76, -0.93, -0.71], "Si86": [-0.95, -3.76, -0.82]}, "PBEsol's initial-state changes of the near atoms' lines, with no hole, eV": {"Si91 2p": 1.49, "O97 1s": 0.85, "Si81 2p": 0.73, "Si88 2p": 0.67, "Si94 2p": 0.38, "Si80 2p": 0.49, "O129 1s": 0.27, "Si73 2p": 0.5, "O272 1s": 0.2, "Si90 2p": 0.36, "Si70 2p": 0.31, "Si76 2p": 0.32, "Si75 2p": 0.32, "Si96 2p": 0.35, "Si217 2p": 0.15, "Si85 2p": 0.28, "Si86 2p": 0.27}}, {"charge": "0", "net_spin_moment_mu_B": 1, "hirshfeld_spins_in_dft's_HSE06": {"Si91": 0.55}, "Fermi levels at which our DFT code's HSE06 has it lowest of the charges that stayed at the defect, in eV over the valence edge of Si where that layer comes nearest, in a gap of 1.13 eV": [0.41, 1.13], "place": "0.6 Å into the Si from interface 1", "atoms_with_a_hole": [{"atom": "Si91", "which": "0.0 Å from the defect's centre", "place": "0.6 Å into the Si from interface 1", "bonds_angstrom": {"O97": 1.659, "Si81": 2.315, "Si88": 2.324}, "bond_angles_degrees": [108, 108, 113], "iao_charge": 0.52, "size_check_eV": 0.0}, {"atom": "O97", "which": "1.7 Å from the defect's centre", "place": "0.1 Å into the Si from interface 1", "bonds_angstrom": {"Si94": 1.647, "Si91": 1.659}, "bond_angles_degrees": [145], "iao_charge": -0.89, "O 1s shift, eV": {"HSE06": -1.16, "r²SCAN": -1.13, "PBEsol": -1.12}, "parts_of_PBEsol's_shift_eV": {"initial_state": 0.1, "final_state": -1.22}, "change_eV": {"HSE06": -0.12, "r²SCAN": -0.12, "PBEsol": -0.12}, "parts_of_PBEsol's_change_eV": {"initial_state": 0.02, "final_state": -0.14}, "size_check_eV": 0.0}], "near_atoms_angstrom": {"Si91": [0.0, 0.0, 0.0], "O97": [-1.11, -1.11, 0.55], "Si81": [1.52, -1.12, -1.34], "Si88": [-1.17, 1.65, -1.14], "O129": [-0.82, 0.77, 2.87], "Si94": [-2.22, -2.24, 0.09], "O272": [1.07, -1.17, 2.97], "Si80": [-2.57, 0.29, -2.5], "Si217": [-0.39, -0.65, 3.53], "Si73": [0.16, -2.51, -2.63], "Si90": [2.62, -2.66, -0.02], "Si96": [-2.66, 2.68, 0.38], "O101": [3.07, -1.87, 1.33], "Si76": [2.95, 0.35, -2.47], "Si75": [0.21, 3.0, -2.5], "O107": [-1.98, 2.94, 1.87], "Si175": [-1.09, 2.35, 3.1]}, "PBEsol's initial-state changes of the near atoms' lines, with no hole, eV": {"Si91 2p": 0.19, "O97 1s": 0.02, "Si81 2p": 0.11, "Si88 2p": 0.07, "O129 1s": 0.08, "Si94 2p": -0.03, "O272 1s": 0.04, "Si80 2p": 0.02, "Si217 2p": 0.04, "Si73 2p": 0.04, "Si90 2p": -0.01, "Si96 2p": -0.02, "O101 1s": 0.0, "Si76 2p": 0.01, "Si75 2p": 0.01, "O107 1s": 0.0, "Si175 2p": 0.01}}], "median minutes for one hole on 32 CPUs, with each functional starting from the last one's orbitals": {"PBEsol": 7.6, "r²SCAN": 8.8, "HSE06": 61.2}, "run_times": ["single points of the ground state in VASP, in PBEsol, then r²SCAN, then HSE06, 3 runs (288 to 289 atoms): 6,890 to 9,653 s each on 32 vCPUs (AMD EPYC).", "single points with a core hole in VASP, in PBEsol, then r²SCAN, then HSE06, 20 runs (288 to 289 atoms): 3,311 to 9,223 s each on 32 vCPUs (AMD EPYC, Intel Xeon).", "single points with a core hole and no empty bands in VASP, from PBEsol's ground state, in PBEsol, then r²SCAN, then HSE06 (289 atoms): 13,271 s on 32 vCPUs (AMD EPYC).", "single points with a core hole and no empty bands in VASP, from PBEsol's ground state, in PBEsol, then r²SCAN, 2 runs (289 atoms): 1,214 to 1,228 s each on 32 vCPUs (AMD EPYC).", "single points with a core hole in VASP, in PBEsol, then r²SCAN, 2 runs (288 atoms): 2,487 to 5,761 s each on 32 vCPUs (AMD EPYC)."]}